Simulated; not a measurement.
{"formula": "Fe(SeO4)F", "space_group": "P-1", "property": "magnetic ground state among collinear orders", "method": {"name": "r²SCAN+U (U = 2.5 eV on Fe)", "program": "dft", "known_error": "On oxides and halides with a U in our tests, it told rightly whether a magnet has a net moment or is an antiferromagnet in 158 of 184, missed measured ordered moments by 0.3 μB on average, and gave an order to 10 of 11 that really have none. Its competing phases and elements may have used any of our builds. Put on one zero, their energies agreed within 0.13 meV per atom in nine of ten, but about one magnetic run in fifty ended in another state."}, "notes": ["The moments are spins alone, and a site's is that within a sphere whose radius is about 0.4 of its atom's shortest bond.", "A label such as Fe1 counts that element's sites, in the structure's order.", "In our tests on oxides, the gap in r²SCAN with a U missed measured ones by 0.5 eV on average, and was about as often too wide as too narrow."], "caution": "Some of these results are doubtful; see the notes after them.", "structure": {"cell": {"a": 5.385, "b": 5.336, "c": 7.593, "alpha": 66.85, "beta": 68.21, "gamma": 82.11}, "sites": [["Fe", "1a", 0, 0, 0], ["Fe", "1g", 0, 0.5, 0.5], ["Se", "2i", 0.3584, 0.0596, 0.2644], ["O", "2i", 0.2216, 0.1941, 0.439], ["O", "2i", 0.3268, 0.8444, 0.8442], ["O", "2i", 0.2182, 0.1719, 0.0882], ["O", "2i", 0.3353, 0.7257, 0.3789], ["F", "2i", 0.0423, 0.3386, 0.7651]], "relaxed_in": "r²SCAN+U (U = 2.5 eV on Fe)", "starting_structure": "a calculated one from the Open Quantum Materials Database"}, "values": {"magnetic_order": "antiferromagnetic", "kind_of_order_is_decided_in_this_method": true, "net_moment_μB_per_formula_unit": 0.0, "site_moments_μB": {"Fe1": [4.03, -4.03], "Fe2": [4.03, -4.03], "O1": [0.06, -0.06], "O2": [0.06, -0.06], "O3": [0.06, -0.06], "O4": [0.06, -0.06]}, "list_of_orders": [{"order": "the ground state's order (spins opposed in all of the Fe1–Fe2 pairs at 3.69 Å, all of the Fe1–Fe1 pairs at 5.33 Å and all at 5.39 Å)", "energy_meV_per_magnetic_atom": -52}, {"order": "spins opposed in all of the Fe1–Fe2 pairs at 3.69 Å, none of the Fe1–Fe1 pairs at 5.33 Å and none at 5.39 Å", "energy_meV_per_magnetic_atom": -47}, {"order": "spins opposed in all of the Fe1–Fe2 pairs at 3.69 Å, none of the Fe1–Fe1 pairs at 5.33 Å and all at 5.39 Å", "energy_meV_per_magnetic_atom": -45}, {"order": "parallel spins", "energy_meV_per_magnetic_atom": 0}]}, "ground_state": {"method": "r²SCAN+U", "program": "dft", "energy_above_hull_meV_per_atom": 0}, "notes_on_the_results": {"notes": ["By their coarse meshes of k-points, the list's energies can be several meV off.", "The crystal's relaxation moved far from the starting structure.", "Spins are opposed in all of the Fe1–Fe2 pairs at 3.68 Å and in all of the Fe1–Fe1 pairs at 5.34 Å. The spins form alternating (1 −1 1) layers, 3.1 Å apart. The pairs that F bridges at over 140° are Fe–F–Fe at 3.68 Å (143°), all opposed.", "This is the lowest state found from 19 collinear starts. The list's distances and energies, per Fe, are from rougher runs with fewer k-points, on the structure relaxed from parallel spins. With the two compared states relaxed and with the full k-points, this state lies 53 meV per Fe below parallel spins. The list leaves out further states, from −44 up."]}}